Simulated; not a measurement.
{"formula": "ScNi2Sn", "space_group": "Fm-3m", "property": "surface energy and work function", "of": {"face": "(1 0 0)", "terminations": ["2 Ni, with ScSn at 1.55 Å beneath it as cut", "ScSn, with 2 Ni at 1.55 Å beneath it as cut"]}, "method": {"name": "r²SCAN on a slab", "program": "dft", "known_error": "In our r²SCAN tests, work functions were 0.2 eV too low on average and up to 0.7 (37 faces of 16 crystals), and five elements' mean surface energies within 21% of measurement; compounds' are untested."}, "notes": ["The slab has no spin, so any moment that Ni would take up at the face is left out.", "The surface stress is rough: in our test on one face of a metal, it went from 0.8 to 1.9 N/m with the mesh and the thickness.", "The cut breaks 20.7 Ni–Sn (2.69 Å), 20.7 Sc–Ni (2.69 Å), 10.4 Ni–Ni (3.10 Å) and 10.4 Sc–Sn (3.10 Å) bonds per nm², for the two new faces together.", "The slab's two sides differ, so its energy and stress are their means, and any pair of numbers is in the order of the terminations.", "The slab is bare and stoichiometric. A learned potential (PET-OMat) chose its cut and starting positions, from which r²SCAN relaxed it, with its middle held. A reconstruction may have been missed, and no other thickness was tried.", "The values leave out spin–orbit coupling."], "structure": {"cell": {"a": 6.21}, "sites": [["Sc", "4a", 0, 0, 0], ["Ni", "8c", 0.25, 0.25, 0.25], ["Sn", "4b", 0.5, 0.5, 0.5]], "relaxed_in": "r²SCAN", "starting_structure": "a measured one from the Crystallography Open Database", "slab": {"atoms": 20, "thickness_A": 15.5, "surface_cell": {"a": 4.39, "b": 4.39, "gamma": 90.0}}}, "values": {"mean_surface_energy_J_per_m2": 1.74, "work_function_eV": [4.42, 3.66], "mean_tensile_surface_stress_averaged_over_directions_N_per_m": 1.8, "outer_atoms_move_out_from_slab_middle_A": [{"Ni": -0.21}, {"Sc": 0.01, "Sn": 0.0}]}, "ground_state": {"method": "r²SCAN", "program": "dft", "energy_above_hull_meV_per_atom": 5, "magnetic_order": "none"}, "notes_on_the_results": {"notes": ["Another cut of this face gives 1.78 J/m²."]}, "run_times": {"this_property": ["The learned potential PET-OMat, first guess at the structure, which DFT may not use (4 atoms): 7 s on 4 vCPUs (AMD EPYC).", "The learned potential PET-OMat, screening and relaxations of candidate slabs, 3 runs (at most 112 atoms): from 20 s (1 face) to 63 s (8 faces) on 16 vCPUs (Intel Xeon), summing to 1.8 min.", "r²SCAN relaxation in a fixed cell, 5 runs (cell with vacuum): from 16 s (20 atoms, 81 k-points, 3 steps) to 94 s (32 atoms, 45 k-points, 10 steps) on 16 vCPUs (AMD EPYC), summing to 3.5 min.", "r²SCAN single point, 6 runs: from 23 s (20 atoms, 169 k-points, cell with vacuum) to 67 s (40 atoms, 91 k-points, cell with vacuum) on 16 vCPUs (AMD EPYC), summing to 4.1 min.", "r²SCAN single point, 4 runs: from 34 s (4 atoms, 3,211 k-points) to 63 s (4 atoms, 3,510 k-points) on 4 vCPUs (AMD EPYC), summing to 3.3 min.", "Together these used 2.7 vCPU-hours.", "These runs were for 5 cuts of its faces together."]}}